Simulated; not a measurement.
{"formula": "Na3PaF8", "space_group": "Pm-3m", "property": "orbital make-up of the electronic states", "method": {"name": "r²SCAN, with Löwdin's projections of the states", "program": "our DFT code", "known_error": "In our tests on 61 crystals, our DFT code and VASP agreed within 0.05 eV on a centre and 1 point on a share nine times in ten, but another choice of orbitals often changes a share by 10 to 60% of itself, and typically moves a centre by 0.1 eV, or by 0.3 for an early metal's d and 0.7 for a metal's p."}, "notes": ["Our DFT code projects the states on free atoms' orbitals, made orthogonal by Löwdin's method, and our own script averages over energy, so counts and shares are approximate.", "A shell's centre is the mean energy of the middle 80% of its filled states, over all its element's atoms, and its marks are the means around their 10% and 90% points. Its count includes its share of the bonds, so a formally empty shell has one too.", "What a shell has below the lowest energy that is counted, as in the 2s bands of N, O and F, is left out, so its count can be short.", "Energies are from the valence-band top, and states are counted down to −12 eV. A shell may have gaps between its marks, so its centre is a mean and needn't be a level. Weight in a distant band can pull a mark far out, and the centre too.", "In reality the 5f states of Pa are much changed by spin–orbit coupling and by correlation, which are left out, so their figures are only a rough guide.", "The shares of the highest filled and the lowest empty state are means over any states that are degenerate with them. Those within 0.3 eV can differ, since a flatter band nearby can outweigh that state.", "The rest of the states lies in shells that aren't named, such as most elements' outer s, or in no orbital, as between the atoms. Most metals' empty p shells aren't projected on, so their neighbours' counts and shares take in part of that weight.", "The d shell of Pa is wide enough to take in part of the neighbours' states, so its weight in the filled states can be too high.", "The remaining notes are on the crystal's structure and ground state.", "Few compounds of Pa have been made, so a missing competing phase is likelier than usual.", "Where empty 5f levels set the gap, that in r²SCAN can be far narrower than a hybrid functional's, and we haven't tested it against measurement.", "With spin–orbit coupling a gap in r²SCAN is usually too narrow, so it needn't be nearer the real one than the gap without."], "structure": {"cell": {"a": 5.419}, "sites": [["Na", "3c", 0, 0.5, 0.5], ["Pa", "1a", 0, 0, 0], ["F", "8g", 0.2352, 0.2352, 0.2352]], "relaxed_in": "r²SCAN", "starting_structure": "a calculated one from the Alexandria database"}, "values": {"filled_shells": {"Pa 6d": {"electrons_per_atom": 1.3, "centre_eV": -2.75, "lower_mark_eV": -3.0, "upper_mark_eV": -2.3}, "Pa 5f": {"electrons_per_atom": 1.3, "centre_eV": -1.62, "lower_mark_eV": -2.4, "upper_mark_eV": -0.6}, "F 2p": {"electrons_per_atom": 5.5, "centre_eV": -1.43, "lower_mark_eV": -2.8, "upper_mark_eV": -0.4}}, "shares_within_0.3_eV_of_the_valence_band_top_percent": {"F 2p": 99}, "shares_within_0.3_eV_of_the_conduction_band_bottom_percent": {"Pa 5f": 90, "F 2p": 8, "the rest": 2}, "shares_of_the_highest_filled_state_percent": {"F 2p": 100}, "shares_of_the_lowest_empty_state_percent": {"Pa 5f": 91, "F 2p": 6, "the rest": 3}}, "ground_state": {"method": "r²SCAN", "program": "our DFT code", "energy_above_hull_meV_per_atom": 0, "magnetic_order": "none"}, "run_times": {"this_property": ["Our DFT code, r²SCAN single point with density of states (12 atoms, 5×5×5 k-mesh, 10×10×10 k-mesh for the density of states): 8 s on 16 vCPUs (Intel Xeon)."]}}